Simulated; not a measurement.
{"formula": "MgCrV(PO4)2F2", "space_group": "P-1", "property": "a calculation that gave no result", "of": {"calculation": "a core-hole calculation", "settings": {"element": "Cr", "functional": "hse06"}}, "method": {"name": "a core-hole calculation in HSE06, for the crystal as relaxed in r²SCAN+U (U = 1 eV on Cr and 1 eV on V)", "program": "dft"}, "notes": ["The remaining notes are on the crystal's structure and ground state.", "In our tests on oxides, the gap in r²SCAN with a U missed measured ones by 0.5 eV on average, and was about as often too wide as too narrow.", "r²SCAN+U can choose the wrong magnetic order, or give one to a crystal that really has none."], "structure": {"cell": {"a": 5.087, "b": 5.384, "c": 7.277, "alpha": 110.87, "beta": 108.65, "gamma": 91.8}, "sites": [["Mg", "1a", 0, 0, 0], ["Cr", "1c", 0, 0.5, 0], ["V", "1f", 0.5, 0, 0.5], ["P", "2i", 0.3834, 0.6038, 0.7453], ["O", "2i", 0.1791, 0.6812, 0.8688], ["O", "2i", 0.3095, 0.3103, 0.0897], ["O", "2i", 0.3231, 0.3014, 0.6261], ["O", "2i", 0.3466, 0.769, 0.6112], ["F", "2i", 0.1443, 0.8538, 0.2311]], "relaxed_in": "r²SCAN+U (U = 1 eV on Cr and 1 eV on V)", "starting_structure": "a calculated one from the Materials Project"}, "ground_state": {"method": "r²SCAN+U", "program": "dft", "energy_above_hull_meV_per_atom": 39, "magnetic_order": "antiferromagnetic"}, "notes_on_the_results": {"notes": ["The supercell needed more memory than a run is given here."]}, "run_times": {"this_calculation": ["HSE06 single point (30 atoms, 32 k-points, spin-polarised): 11 min on 16 vCPUs (AMD EPYC).", "PBEsol+U DFPT permittivity and Born charges with their ground state (30 atoms, 64 k-points, further k-points of its own for the field's response, spin-polarised): 2.1 min on 16 vCPUs (AMD EPYC).", "pydefect, image-charge correction: 2 s on 4 vCPUs (AMD EPYC).", "HSE06 ΔSCF core-level binding energy from a ground state and a core-hole run, out of memory (120 atoms, 8 k-points, spin-polarised): 20 s on 32 vCPUs (Intel Xeon).", "Together these used 3.6 vCPU-hours."]}}